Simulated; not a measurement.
{"formula": "C15H16O2S", "space_group": "P-1", "property": "refractive index and optical absorption", "method": {"name": "r²SCAN+rVV10 by independent particles, moved to HSE06's gap, without excitons, local fields, phonons or spin–orbit coupling", "program": "dft", "known_error": "In our tests on three crystals of molecules or rare-gas atoms the refractive index was 6 to 9% too high, partly because their relaxed cells are denser than the measured ones."}, "notes": ["Local fields, which are strong in a molecule or a molecular ion, would lower the index most along its bonds, and can halve the birefringence, though they hardly changed a carbonate's.", "The onsets rest on HSE06's gap, which is too narrow in such crystals, and leave out excitons, which lower a real edge and so take back much of that error, or reverse it. In our two tests, that gap lay 0.3 and 0.4 eV above the measured edge of absorption.", "Coordinates of k are in the reciprocal axes of the conventional cell.", "The remaining notes are on the crystal's structure and ground state.", "In a crystal of molecules, the gap in r²SCAN+rVV10 was typically 35 to 45% narrower than by G₀W₀ in our tests."], "values": {"refractive_index_at_long_wavelengths": 1.86, "electronic_permittivity": 3.46, "refractive_index_at_589_nm": 1.96, "refractive_index_at_589_nm_by_polarisation": {"at 15° from a": 1.6, "at 35° from b": 2.04, "at 40° from c": 2.17}, "birefringence_at_long_wavelengths": 0.442, "birefringence_at_589_nm": 0.571, "abbe_number": 9.2, "onset_of_direct_absorption_at_1_per_μm_eV": 2.93, "onset_above_band_gap_eV": 0.09, "onset_of_direct_absorption_at_10_per_μm_eV": 2.99, "direct_absorption_at_589_nm_per_μm": 0, "efficiency_of_an_ideal_solar_cell_0.5_μm_thick_by_direct_absorption_percent": 5.0}, "structure": {"cell": {"a": 6.917, "b": 8.642, "c": 10.465, "alpha": 91.65, "beta": 99.81, "gamma": 95.59}, "sites": [["C", "2i", 0.0263, 0.2976, 0.0504], ["C", "2i", 0.0953, 0.885, 0.7946], ["C", "2i", 0.0804, 0.2265, 0.182], ["C", "2i", 0.1175, 0.5074, 0.2747], ["C", "2i", 0.1338, 0.3509, 0.2921], ["C", "2i", 0.1523, 0.7787, 0.3591], ["C", "2i", 0.1743, 0.6171, 0.379], ["C", "2i", 0.2046, 0.3064, 0.4176], ["C", "2i", 0.2521, 0.5698, 0.5036], ["C", "2i", 0.2574, 0.1331, 0.1775], ["C", "2i", 0.2665, 0.4109, 0.5246], ["C", "2i", 0.3425, 0.3537, 0.651], ["C", "2i", 0.3765, 0.2021, 0.6788], ["C", "2i", 0.4525, 0.183, 0.8106], ["C", "2i", 0.4761, 0.3195, 0.8839], ["H", "2i", 0.0088, 0.7951, 0.0257], ["H", "2i", 0.0652, 0.9373, 0.7004], ["H", "2i", 0.103, 0.6383, 0.9535], ["H", "2i", 0.0616, 0.5499, 0.1806], ["H", "2i", 0.1273, 0.9793, 0.8695], ["H", "2i", 0.0883, 0.808, 0.2599], ["H", "2i", 0.1484, 0.3761, 0.0278], ["H", "2i", 0.227, 0.8238, 0.7977], ["H", "2i", 0.2124, 0.1835, 0.433], ["H", "2i", 0.2215, 0.0465, 0.0964], ["H", "2i", 0.2821, 0.7779, 0.5659], ["H", "2i", 0.2953, 0.0717, 0.2666], ["H", "2i", 0.349, 0.1075, 0.6059], ["H", "2i", 0.3873, 0.2093, 0.1643], ["H", "2i", 0.4874, 0.0728, 0.8499], ["H", "2i", 0.4693, 0.662, 0.0133], ["O", "2i", 0.1985, 0.8836, 0.4454], ["O", "2i", 0.3116, 0.6752, 0.6016], ["S", "2i", 0.4063, 0.4712, 0.7921]], "relaxed_in": "r²SCAN+rVV10", "starting_structure": "a measured one from the Crystallography Open Database"}, "ground_state": {"method": "r²SCAN+rVV10", "program": "dft", "energy_above_hull_meV_per_atom": 150, "magnetic_order": "none"}, "notes_on_the_results": {"notes": ["Every transition is moved up by 0.69 eV, which makes the least direct gap 2.91 eV, as in HSE06. The band gap in HSE06 is 2.85 eV, and without phonons nothing is absorbed between the two.", "The transition across r²SCAN+rVV10's least direct gap, at the zone-boundary point k = (0.5, −0.5, 0), is forbidden or nearly so: its Kane energy 2|p|²/m is under 0.01 eV. The first transition at that point whose mean Kane energy is 1 eV or more lies 1.05 eV higher. But absorption is strong just above that gap, so the transition across the least direct gap doesn't describe the edge.", "Some polarisation reaches 1 per μm at 2.92 eV, and each has done so by 3.63 eV. But they don't all reach it at once until 4.09 eV.", "Up to 10 eV, the mean ε₂, smoothed by 0.1 eV, has 7 peaks, of which the lowest in energy and the most prominent are 1.7 at 3.3 eV, 3.4 at 4.2 eV, 3.2 at 5.5 eV and 2.2 at 6.7 eV.", "Sunlight (AM1.5G) offers 2.8 mA/cm² above the band gap of 2.85 eV, of which a film 500 nm thick on a mirror, with no reflection at its front, absorbs 2.2 by direct transitions. With only the radiative loss of a perfect absorber with that gap, a film's efficiency would be 5.0%.", "The remaining notes are on the crystal's structure and ground state.", "Its volume ends 8% smaller than in the measured structure from which it began. The calculation leaves out thermal and zero-point expansion."]}, "run_times": {"this_property": ["HSE06 single point with band energies (68 atoms, 18 k-points, bands at 6 k-points): 32 s on 32 vCPUs (Intel Xeon).", "r²SCAN+rVV10 single point with independent-particle optics (68 atoms, 36 k-points, 249 bands, k·p interpolation between the k-points): 57 s on 16 vCPUs (Intel Xeon).", "r²SCAN+rVV10 single point with independent-particle optics (68 atoms, 36 k-points, 1 k-point for the optics, 86 empty bands): 41 s on 16 vCPUs (Intel Xeon).", "Together these used 43 vCPU-minutes."]}}